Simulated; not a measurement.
{"formula": "Ba3Bi2TeO9", "space_group": "P-3c1", "property": "surface energy and band edges", "of": {"face": "(1 0 -1 1)", "terminations": ["TeO2, with Ba at 0.43 Å beneath it as cut", "Ba, with 2 O at 0.26 Å beneath it as cut"]}, "method": {"name": "r²SCAN on a slab, with HSE06 for the band edges that are marked so", "program": "dft", "known_error": "We haven't tested such a face's values against measurement."}, "notes": ["The surface stress is rough: in our test on one face of a metal, it went from 0.8 to 1.9 N/m with the mesh and the thickness.", "The slab's two sides differ, so its energy and stress are their means, and any pair of numbers is in the order of the terminations.", "The slab is bare and stoichiometric. A learned potential (PET-OMat) chose its cut and starting positions, from which r²SCAN relaxed it, with its middle held. A reconstruction may have been missed.", "The remaining notes are on the crystal's structure and ground state.", "With spin–orbit coupling a gap in r²SCAN is usually too narrow, so it needn't be nearer the real one than the gap without."], "caution": "Some of these results are doubtful; see the notes after them.", "values": {"mean_surface_energy_J_per_m2": 0.72, "ionisation_energy_eV": null, "electron_affinity_eV": null, "mean_tensile_surface_stress_averaged_over_directions_N_per_m": 0.7, "outer_atoms_move_out_from_slab_middle_A": [{"O": {"least": -0.85, "greatest": -0.06}, "Te": -0.19}, {"Ba": -0.42}]}, "structure": {"cell": {"a": 6.212, "c": 14.819}, "sites": [["Ba", "2a", 0, 0, 0.25], ["Ba", "4d", "1/3", "2/3", 0.081], ["Bi", "4d", "1/3", "2/3", 0.3324], ["Te", "2b", 0, 0, 0], ["O", "6f", 0.4459, 0, 0.25], ["O", "12g", 0.0759, 0.2857, 0.9248]], "relaxed_in": "r²SCAN", "starting_structure": "a measured one from the Crystallography Open Database", "slab": {"atoms": 120, "thickness_A": 20.2, "surface_cell": {"a": 6.21, "b": 16.07, "gamma": 78.9}}}, "ground_state": {"method": "r²SCAN", "program": "dft", "energy_above_hull_meV_per_atom": 0, "magnetic_order": "none"}, "notes_on_the_results": {"notes": ["Once relaxed, the slab seems to have an electric field inside, which tilts its levels from one face to the other. So its levels are unreliable, and aren't given as values.", "Relaxing moves O atoms by up to 1.6 Å, so the values are of a face that has rearranged, and may no longer end as it was cut.", "The slab has no gap, because its faces have states of their own or charge passes between them. Moments or a larger reconstruction could open a gap and lower the energy.", "The cut breaks 15.3 Ba–O (2.70 to 3.12 Å), 5.1 Bi–O (2.20 to 2.50 Å) and 2.0 Te–O (1.94 Å) bonds per nm², besides 2.0 Ba–O (3.44 Å) contacts, for the two new faces together.", "The values leave out spin–orbit coupling, which takes the crystal's gap from 2.61 to 1.77 eV, and can move both band edges.", "The remaining notes are on the crystal's structure and ground state.", "Without spin–orbit coupling, a wide gap in r²SCAN of an oxide of Bi is typically within about 10% of the measured edge of absorption."]}, "run_times": {"this_property": ["The learned potential PET-OMat, first guess at the structure, which DFT may not use (30 atoms): 9 s on 4 vCPUs (Intel Xeon).", "The learned potential PET-OMat, screening and relaxations of candidate slabs, 3 runs (at most 128 atoms): from 2.0 min (1 face) to 9.6 min (13 faces) on 16 vCPUs, summing to 15 min.", "r²SCAN single point, 22 runs: from 21 s (60 atoms, 4 k-points, cell with vacuum) to 19 min (120 atoms, 36 k-points, cell with vacuum) on 16 vCPUs, summing to 81 min.", "r²SCAN single point, 4 runs: from 21 s (30 atoms, 32 k-points) to 52 s (60 atoms, 2 k-points, cell with vacuum) on 4 vCPUs (Intel Xeon), summing to 2.7 min.", "r²SCAN relaxation in a fixed cell, 11 runs (cell with vacuum): from 37 s (90 atoms, 6 k-points, 8 steps) to 20 min (120 atoms, 18 k-points, 10 steps) on 16 vCPUs, summing to 47 min.", "HSE06 single point with band energies (30 atoms, 36 k-points, bands at 3 k-points): 60 s on 16 vCPUs (AMD EPYC).", "r²SCAN single point with band energies (30 atoms, 36 k-points, bands at 1 k-point): 21 s on 4 vCPUs (Intel Xeon).", "r²SCAN single point with band energies, 2 runs (8 k-points, cell with vacuum): 2.1 min (90 atoms, bands at 14 k-points) and 4.9 min (120 atoms, bands at 17 k-points) on 16 vCPUs (Intel Xeon).", "HSE06 single point, 3 runs (cell with vacuum): from 46 s (60 atoms, 2 k-points) to 16 min (90 atoms, 8 k-points) on 16 vCPUs, summing to 19 min.", "Together these used 46 vCPU-hours.", "These runs were for 6 cuts of its faces together."]}}